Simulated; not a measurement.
{"formula": "FrLiCu2Cl4", "space_group": "I222", "property": "spin–orbit splittings at the band edges", "method": {"name": "r²SCAN with spin–orbit coupling", "program": "dft", "known_error": "In our tests on 11 semiconductors with no atom heavier than tellurium, r²SCAN's split-off energies were typically 5% under the measured ones (in Carrier and Wei, arXiv:cond-mat/0403409), while its gaps are usually too narrow, and its spin splittings have had only one test against measurement (Sakano et al., arXiv:1205.3005)."}, "notes": ["The bands, and so the gap, were made self-consistent with spin–orbit coupling, with no atom moved.", "Coordinates of k are in the reciprocal axes of the conventional cell.", "The remaining notes are on the crystal's structure and ground state.", "Nearly all the compounds of Fr from which the hull is built are copies of like elements' compounds, so a missing competing phase is likelier than usual.", "r²SCAN binds monovalent Cu in halides too weakly against divalent Cu and the metal, by 0.3 to 0.5 eV for each Cu atom in our tests against measurement. So it makes the real CuCl, CuBr and CuI unstable, and halides with less Cu too stable.", "r²SCAN+rVV10 puts Cu's and Ag's filled d levels too high, so such a compound's gap is typically 1 to 2 eV too narrow, and can close."], "structure": {"cell": {"a": 6.215, "b": 8.032, "c": 8.872}, "sites": [["Fr", "2a", 0, 0, 0], ["Li", "2c", 0, 0, 0.5], ["Cu", "4j", 0, 0.5, 0.1447], ["Cl", "8k", 0.2269, 0.1581, 0.3396]], "relaxed_in": "r²SCAN+rVV10", "starting_structure": "a guess, made by putting other elements into another crystal's structure, with its cell estimated from like compounds, by learned potentials and a fit to DFT's volumes"}, "values": {"r²SCAN_gap_without_the_coupling_eV": 2.78, "r²SCAN_gap_with_the_coupling_eV": 2.77, "valence_top_at": "near k = (0, 0.01, 0.99)", "conduction_bottom_at": "Γ", "valence_spin_splitting_meV": 1, "valence_spin_splitting_coefficient_α_eV_Å": "under 0.05", "conduction_spin_splitting_meV": 0, "conduction_spin_splitting_coefficient_α_eV_Å": "under 0.05"}, "ground_state": {"method": "r²SCAN+rVV10", "program": "dft", "energy_above_hull_meV_per_atom": 56, "magnetic_order": "none"}, "notes_on_the_results": {"notes": ["Without the coupling, neither edge is a threefold level that lies clear of the other bands, so no split-off energy is given.", "Spins at the valence edge: the band's two branches lie within 1 meV of each other. Near the zone-boundary point k = (0, 0, 1) they have no splitting that is linear in k, or one with a coefficient under 0.05 eV Å. The fit gives about 0.038, which is too small to be resolved here.", "Spins at the conduction edge: the band's two branches lie within 1 meV of each other. Near Γ they have no splitting that is linear in k, or one with a coefficient under 0.05 eV Å."]}, "run_times": {"this_property": ["r²SCAN single point, 2 runs (8 atoms): 19 s (45 k-points) and 36 s (192 k-points) on 4 vCPUs (Intel Xeon).", "r²SCAN single point with band energies, 2 runs (8 atoms, 45 k-points): 20 s (bands at 8 k-points) and 30 s (bands at 51 k-points) on 4 vCPUs (Intel Xeon).", "r²SCAN+SOC single point with band energies (8 atoms, 45 k-points, with a search for the band edges over many further k-points): 92 s on 16 vCPUs (Intel Xeon).", "Together these used 32 vCPU-minutes."]}}